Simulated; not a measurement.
{"formula": "IrPd3Al4", "space_group": "R3", "property": "plasma frequency and Fermi velocity", "method": {"name": "r²SCAN", "program": "The DFT code and BoltzTraP2 26.3.1", "known_error": "In our tests on 28 metals, its plasma frequencies missed the measured ones by 13% in the median and were mostly too high, most of all in the magnets Fe and FeSn, at 1.7 and 2.6 times the measured."}, "notes": ["BoltzTraP2 interpolated the bands from 342 irreducible k-points. The sums over the Fermi surface are at 300 K, without spin–orbit coupling. The plasma frequency is Drude's, unscreened. All electrons are taken to have one mean free path λ, which isn't calculated. Correlations that make electrons heavier are left out."], "structure": {"cell": {"a": 6.913, "c": 8.293}, "sites": [["Ir", "3a", 0, 0, 0], ["Pd", "9b", 0.031, 0.7704, 0.471], ["Al", "3a", 0, 0, 0.6999], ["Al", "9b", 0.1062, 0.3939, 0.8993]], "relaxed_in": "r²SCAN", "starting_structure": "a calculated one from the Open Quantum Materials Database"}, "values": {"plasma_frequency_eV": 4.18, "rms_fermi_velocity_1e5_m_per_s": 4.94, "resistivity_times_mean_free_path_1e-16_ohm_m2": 14.6, "lowest_plasma_frequency_eV": 3.75, "highest_plasma_frequency_eV": 4.93, "resistivity_times_mean_free_path_along_best_axis_1e-16_ohm_m2": 11.1, "resistivity_times_mean_free_path_along_worst_axis_1e-16_ohm_m2": 17.4}, "ground_state": {"method": "r²SCAN", "program": "dft", "energy_above_hull_meV_per_atom": 40, "magnetic_order": "none"}, "notes_on_the_results": {"notes": ["The plasma frequency is 3.75 eV in the ab plane and 4.93 along c, with a root mean square of 4.18. On their own k-mesh, these sums have 0.39 states per eV and atom at the Fermi level.", "The resistivity times λ is 17.4 × 10⁻¹⁶ Ω m² in the ab plane and 11.1 along c, with a harmonic mean of 14.6."]}, "run_times": {"this_property": ["r²SCAN single point with band energies (8 atoms, 432 k-points, bands at 120 k-points): 29 s on 4 vCPUs (Intel Xeon).", "r²SCAN single point with band energies, 2 runs (8 atoms, 432 k-points): 12 s (bands at 320 k-points) and 15 s (bands at 342 k-points) on 16 vCPUs (AMD EPYC).", "BoltzTraP2, band interpolation and Boltzmann transport, 2 runs (8 atoms, 4 bands): 4 s (120 irreducible k-points) and 4 s (342 irreducible k-points) on 4 vCPUs (AMD EPYC).", "Together these used 9.7 vCPU-minutes."]}}